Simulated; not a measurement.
{"formula": "Sm2As4O9", "space_group": "P-1", "property": "band gap under pressure", "method": {"name": "r²SCAN, from cells of slightly less and more volume with the shape and atoms relaxed, at 0 K", "program": "our DFT code", "known_error": "In our tests of r²SCAN on nine mostly stiff crystals without moments, the gap's dE/d ln V was on average 1.0 eV from the measured one and its dE/dP 7 meV per GPa, though a soft crystal's error per GPa can be many times that; none of those tests used our PAW files with 4f in the core."}, "notes": ["With 4f held in the core, the band edges are those of the other electrons, and the real crystal may have a 4f level between them.", "The remaining notes are on the crystal's structure and ground state.", "Sm is calculated as trivalent, with its 4f electrons held in the core, so their moment and levels are left out. Its PAW file is pslibrary's, regenerated with an added f projector that was set by agreement with VASP.", "Sm's empty 4f level may really lie below the conduction band, and narrow the gap.", "The gap in r²SCAN is usually too narrow, unless a real 4f level lies inside it."], "caution": "Some of these results are doubtful; see the notes after them.", "structure": {"cell": {"a": 6.825, "b": 7.588, "c": 9.661, "alpha": 96.01, "beta": 104.06, "gamma": 104.44}, "sites": [["Sm", "2i", 0.2212, 0.0319, 0.4072], ["Sm", "2i", 0.2512, 0.5581, 0.3813], ["As", "2i", 0.1805, 0.2745, 0.0672], ["As", "2i", 0.2484, 0.4197, 0.7119], ["As", "2i", 0.3074, 0.8502, 0.705], ["As", "2i", 0.3188, 0.7408, 0.0837], ["O", "2i", 0.0032, 0.7258, 0.3306], ["O", "2i", 0.1007, 0.8215, 0.9967], ["O", "2i", 0.1278, 0.9601, 0.6261], ["O", "2i", 0.1335, 0.6036, 0.6426], ["O", "2i", 0.1782, 0.5158, 0.1183], ["O", "2i", 0.2202, 0.2494, 0.2474], ["O", "2i", 0.3433, 0.3704, 0.5604], ["O", "2i", 0.367, 0.8384, 0.2625], ["O", "2i", 0.4094, 0.8323, 0.5522]], "relaxed_in": "r²SCAN", "starting_structure": "a calculated one from the Materials Project"}, "values": {"gap_slope_with_pressure_meV_per_GPa": -11.5, "gap_slope_with_log_volume_eV": 0.35, "least_direct_gap_slope_with_log_volume_eV": 2.2, "hydrostatic_bulk_modulus_GPa": 30.7}, "ground_state": {"method": "r²SCAN", "program": "our DFT code", "energy_above_hull_meV_per_atom": 2, "band_gap_eV": 3.69, "magnetic_order_without_4f_moments": "none"}, "notes_on_the_results": {"notes": ["With 2% less and more volume (steps of 0.02 in ln V), and the shape and atoms relaxed, the pressure changes by +0.65 and −0.57 GPa, which is a bulk modulus of 30.7 GPa. Each 1% of volume changes a by 0.15%, b by 0.17% and c by 0.71%, and the angles too.", "The r²SCAN gap changes by −8 meV when squeezed and by +6 meV when stretched, so dE/d ln V is 0.35 eV and dE/dP is −11.5 meV per GPa.", "The least direct gap changes by −44 meV when squeezed and by +45 meV when stretched, so its dE/d ln V is 2.20 eV and its dE/dP is −71.9 meV per GPa.", "A slope of under 1 eV in the volume is within the method's error, so even its sign is unsure."]}, "run_times": {"this_property": ["Our DFT code, r²SCAN relaxation in a fixed cell, 11 runs (30 atoms, 96 k-points): from 50 s (3 steps) to 2.1 min (9 steps) on 16 vCPUs (AMD EPYC), summing to 15 min.", "Our DFT code, r²SCAN single point with band energies, 3 runs (30 atoms, 24 k-points): from 16 s (bands at 50 k-points) to 24 s (bands at 78 k-points) on 16 vCPUs (AMD EPYC), summing to 57 s.", "Together these used 4.2 vCPU-hours."]}}